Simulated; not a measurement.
{"formula": "RbSmSe2", "space_group": "R-3m", "property": "electronic permittivity and Born charges", "method": {"name": "HSE06 perturbation theory, with the ions held, on the structure from r²SCAN+rVV10", "program": "our DFT code", "known_error": "In our tests of HSE06 on 19 crystals without moments, the electronic permittivity was typically 2% from the measured one, and at worst 35% too low, but no tested crystal had 4f in the core."}, "notes": ["The indices and the reflectance, at normal incidence, hold well below the gap and above the vibrations, and the polarisability is by Clausius and Mossotti's relation. A single permittivity is a mean over directions, and the single index and the reflectance follow from the mean electronic permittivity. The principal indices are listed lowest first, and the birefringence is their spread.", "Tensors have x along a and y in the plane of a and b, and a Born tensor is that of the atom at its site's listed position, with a row for each direction of the field.", "The structure's stability wasn't tested in HSE06.", "The remaining notes are on the crystal's structure and ground state.", "Sm is calculated as trivalent, with its 4f electrons held in the core, so their moment and levels are left out. Its PAW file is pslibrary's, regenerated with an added f projector that was set by agreement with VASP.", "Sm's empty 4f level may really lie below the conduction band, and narrow the gap.", "The gap in r²SCAN+rVV10 is usually too narrow, unless a real 4f level lies inside it."], "caution": "Some of these results are doubtful; see the notes after them.", "structure": {"cell": {"a": 4.277, "c": 23.718}, "sites": [["Rb", "3a", 0, 0, 0], ["Sm", "3b", 0, 0, 0.5], ["Se", "6c", 0, 0, 0.2337]], "relaxed_in": "r²SCAN+rVV10", "starting_structure": "a measured one from the Crystallography Open Database"}, "values": {"electronic_permittivity": 4.88, "refractive_index": 2.21, "principal_refractive_indices": [2.033, 2.291, 2.291], "birefringence": 0.257, "reflectance_below_the_gap": 0.142, "electronic_polarisability_Å3_per_formula_unit": 16.9, "electronic_permittivity_tensor": [[5.25, 0, 0], [0, 5.25, 0], [0, 0, 4.13]], "born_charges_e": [{"site": "Rb", "mean": 1.3, "tensor": [[1.02, 0, 0], [0, 1.02, 0], [0, 0, 1.84]]}, {"site": "Sm", "mean": 3.55, "tensor": [[4.38, 0, 0], [0, 4.38, 0], [0, 0, 1.88]]}, {"site": "Se", "mean": -2.42, "tensor": [[-2.7, 0, 0], [0, -2.7, 0], [0, 0, -1.86]]}]}, "ground_state": {"method": "r²SCAN+rVV10", "program": "our DFT code", "energy_above_hull_meV_per_atom": 0, "magnetic_order_without_4f_moments": "none"}, "notes_on_the_results": {"notes": ["The field's k-mesh was a little too coarse. So HSE06's response is corrected by two thirds of the change that r²SCAN shows from that mesh to a converged one, since HSE06's electronic permittivity changed by about that share in our tests. Uncorrected, the mean electronic permittivity is 4.75."]}, "run_times": {"this_property": ["Our DFT code, HSE06 single point (4 atoms, 32 k-points): 16 s on 16 vCPUs (AMD EPYC).", "Our DFT code, HSE06 DFPT permittivity and Born charges with their ground state (4 atoms, 32 k-points): 3.4 min on 16 vCPUs (AMD EPYC).", "Our DFT code, r²SCAN DFPT permittivity and Born charges with their ground state, 2 runs (4 atoms): 33 s (32 k-points) and 3.1 min (196 k-points, 256-point k-mesh for the field's response in a reduced basis, 672-point k-mesh for the sum of the electric susceptibility) on 4 vCPUs (AMD EPYC).", "Together these used 73 vCPU-minutes."]}}